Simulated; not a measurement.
{"title": "Selective deposition: a molecule's loss from a full layer of nPrCOOH [butanoic acid] on bare Mo(110), by heat", "notation": "A star marks what is bound to the surface. Where an atom or a bond is called the face's, it may be the layer's.", "scope": "Only a few sorts of loss were searched, and “the by-product” is whatever leaves the layer. The molecule's going back as it came isn't among them. What a scission leaves on the metal wasn't followed further. No other isomer of what leaves was searched.", "series": [{"series": "Selective deposition: a molecule's loss from a layer of nPrCOOH [butanoic acid] on each surface, by heat", "what_changes": "the surface"}, {"series": "Selective deposition: a molecule's loss from a layer of each inhibitor on bare Mo(110), by heat", "what_changes": "the inhibitor"}], "method": {"slab": "The slab was cut from the bulk crystal, with 4 atomic layers. The lowest 2 are held at the bulk's places. Its pattern was then repeated in a wider cell. It carries a layer of C₄H₇O and O from nPrCOOH, held by C–Mo and O–Mo bonds (nPrCOOH → C₄H₇O* + O* + ½ H₂), with 6 in the cell, or 3.9 per nm². Learned potentials proposed that packing, and it's full by our own criterion. For each sort of loss up to three molecules were tried, from the half that the potential finds better held (or the nearest pairs, for a disulfide), and the easiest is given. A weaker one may go sooner, and the last ones later. For this record DFT relaxed all but the 44 held atoms of the slab's 166 (Mo₈₈C₂₄H₄₂O₁₂), in a periodic cell of 12.96 by 13.34 Å at 117° (1.54 nm²) that is 27.5 Å high.", "dft": "Plane-wave PAW DFT, with a cutoff of 540 eV (around which the plane waves fade out), a 2×2 mesh of k-points shifted from Γ by 0.5 and 0.5 of a step, Gaussian smearing of 0.2 eV and a dipole correction. Structures were converged on r²SCAN+rVV10's own forces, to 0.03 eV/Å unless a doubt says otherwise, by our optimiser, in which a learned potential only chooses the next point. Each energy is then a single point with a search for lower electronic states, magnetic ones included. The values in optB88-vdW, rev-vdW-DF2 and RPBE are such single points on r²SCAN+rVV10's structures, and not those methods' own minima or saddles. RPBE has no dispersion term, so can put a state that dispersion binds, as it does a large adsorbed molecule, far too high.", "search_for_reactions": "The sorts of reaction were chosen by rule, from the molecule's groups and the face's sites. Each was searched with the potential PET-MAD (PET-MAD-S 1.6, learned from r²SCAN without spin), with D3(BJ) added, from many conformers at a few sites of each kind, by climbing from half-made bonds and by driving them. DFT followed the likeliest paths of the likeliest sorts, going by their tops and by how firmly their products are held. A product is its own path's, and a lower one may lie at another site. A saddle has a negative curvature in DFT, and was followed down on both sides. No barrier was searched for between the layer and a path's own start. A lower path, or another reaction altogether, may exist.", "warnings": "The optimiser's points go through the program's interface for dynamics, which can warn of a trajectory's energy whenever the search jumps to an unrelated structure. A real change of electronic state at a given structure shows against its single point, and is then listed as a doubt.", "states": "All of these are r²SCAN+rVV10's, unless a key names another method. An atom's number is its place in the cell, and a bonded neighbour is any atom within about 1.3 times the sum of the covalent radii, which at a saddle can be a mere contact. Energies count from the surface before the step, with any arriving gas far away. An imaginary wavenumber is from DFT's curvature along a direction that the optimiser's model gave, so its size is a lower limit. The dipole is the whole cell's, and is positive where its positive end is on top. Lists of vibrations hold the other atoms still, and so can give a smaller imaginary one. Positions are those of the molecule and the atoms that hold it, with the vacuum along +z."}, "known_errors": ["This method's transition states missed our check against measurements: r²SCAN+rVV10 put 18 of 19, mostly of small molecules on silicon and metals, lower against the gas than experiments do, and was off by 0.38 eV on average (76% of their mean size, or 3.7 decades in a rate at 250 °C), and rev-vdW-DF2 by 0.30 eV (59%). A second check judged r²SCAN+rVV10's mean errors by pass marks that we fixed beforehand. Its measurements are mostly of small molecules, and its desorptions mostly of weakly bound ones, near 200 K. The 55 free-energy barriers to desorption from metals were 22% off, mostly too high, which passes, but is no better than guessing one value for all (rev-vdW-DF2 was 30% off, mostly too low, and misses). Without Au and Ag r²SCAN+rVV10's error is 32%, which would miss. The 31 on bare oxides and graphite were 18% off, which passes (rev-vdW-DF2 was 29% off, and misses). The 20 prefactors of desorption were 1.5 decades off, mostly too high, which only just passes, but is no better than guessing one value for all. The 16 free-energy barriers to a first reaction on metals were 26% off, mostly too low, which misses (rev-vdW-DF2 was 26% off, mostly too low, and misses). The 14 free-energy barriers to a layer's decomposition on metals were 51% off, mostly too high, which misses, and is no better than guessing one value for all (rev-vdW-DF2 was 50% off, and misses). The worst was four times too high, in a perfect layer that left its fragments no free site, and 3 more layers gave no value. The 10 chances that a precursor reacts at a collision were 4.2 decades off, too high in 8, which misses, and is no better than guessing one value for all (rev-vdW-DF2 was 4.0 decades off, too high in 8, and misses). About half of those references are our estimates from the dose that saturates a face, whereas the calculation is for its best site. The 12 chances that H₂ or CH₄ reacts at a collision with a metal were 1.6 decades off, too high in 12, which passes (rev-vdW-DF2 was 1.0 decades off, too high in 10, and passes). The 43 full layers' densities were 27% off, which misses. On metals the outcome was right for 42 of 43 molecules that react on heating, and 18 of 27 that leave whole, which misses. Another 5 of its slowest cases hadn't ended. No rate was checked for a precursor of Mo, Ru or Hf, on a native oxide, or for any precursor on a layer.", "Outside the rates, energies are electronic ones, extrapolated to no smearing, with no zero-point, thermal or entropy terms and no spin–orbit coupling. They hold for this slab and coverage, and the slab's size wasn't varied for this case.", "The layer is one small, perfect patch, and its neighbours' rearranging adds noise to every energy. A molecule beside a gap, a step or an earlier loss may go much sooner. One that has made further bonds to the face or to its neighbours, which this layer leaves out, may go much later.", "These are calculated steps on ideal slabs, and no forecast of whether or where a film grows, even where the methods agree. A rule that we built on such steps called 22 of 50 published cases of selective deposition rightly (44%), where always saying “no selectivity” gets 25."], "doubts": ["An acid's layer on a metal may also decompose by C–O or C–H scission, which wasn't searched, and so may go far sooner than this.", "Some of these results are doubtful; see the notes after them."], "reactions": [{"sort": "C–C scission", "equation": "C₄H₇O* → C₃H₇* + CO*", "reacting_bonds": {"where_the_path's_search_began": "with the C brought to a Mo atom bonded to one C, ten Mo and one O, for the second molecule that was tried", "bonds_to_break": ["C144–C143"], "pairs_that_the_search_drew_together": ["C143–Mo73"]}, "outcome": "One saddle was found on the path.", "values": [{"quantity": "energy of the highest saddle, from the surface before it", "eV": {"r²SCAN+rVV10": 1.42, "optB88-vdW": 1.4, "rev-vdW-DF2": 1.41, "RPBE": 1.57}, "agreement": "The slab's 3 methods with dispersion agree on the sign, and span 0.02 eV, or 1% of r²SCAN+rVV10's value. RPBE, without dispersion, has the same sign as r²SCAN+rVV10."}, {"quantity": "reaction energy with all the products on the surface, from the surface before it", "eV": {"r²SCAN+rVV10": 1.34, "optB88-vdW": 1.33, "rev-vdW-DF2": 1.34, "RPBE": 1.54}, "agreement": "The slab's 3 methods with dispersion agree on the sign, and span 0.01 eV, or 1% of r²SCAN+rVV10's value. RPBE, without dispersion, has the same sign as r²SCAN+rVV10."}], "states": [{"state": "the path's start", "is": "a minimum", "energy_eV": 0.0, "lengths_Å": {"C144–C143": 1.51, "C143–Mo73": 3.19}}, {"state": "the saddle", "is": "a saddle", "energy_eV": 1.42, "lengths_Å": {"C144–C143": 2.26, "C143–Mo73": 2.42}, "imaginary_wavenumber_per_cm": 160, "bonded_neighbours_Å": {"Mo73": "C144 1.96, C143 2.42, O101 2.11, 10 Mo at 2.63 to 3.44", "C143": "H151 1.09, H152 1.09, C142 1.52, Mo73 2.42", "C144": "O145 1.23, Mo73 1.96, Mo77 2.22, Mo78 2.30"}, "bader_charges_e": {"Mo73": 0.75, "C143": -0.24, "C144": 0.26}, "work_function_eV": 3.99, "dipole_e_Å": 0.71, "other_bonds_since_the_reactants": "Mo78–C144 formed, and Mo78–O145 parted"}, {"state": "the path's end", "is": "a minimum", "energy_eV": 1.34, "lengths_Å": {"C144–C143": 2.63, "C143–Mo73": 2.29}, "bonded_neighbours_Å": {"Mo73": "C144 2.01, C143 2.29, O101 2.10, 9 Mo at 2.60 to 3.34", "C143": "H151 1.09, H152 1.09, C142 1.55, Mo73 2.29, Mo72 2.59", "C144": "O145 1.25, Mo73 2.01, Mo78 2.13, Mo77 2.17"}, "bader_charges_e": {"Mo73": 0.84, "C143": -0.34, "C144": 0.12}, "work_function_eV": 4.04, "dipole_e_Å": 0.67, "other_bonds_since_the_reactants": "Mo72–C143 and Mo78–C144 formed, and Mo78–O145 parted"}], "vibrations_at_its_top": {"method": "r²SCAN+rVV10, harmonic, with imaginary wavenumbers written as negative", "moving_atoms": "C3H4", "zero_point_energy_less_the_reactants_eV": -0.06, "wavenumbers_per_cm": [3144, 3046, 3029, 3007, 1474, 1439, 1315, 1281, 1212, 1143, 1111, 1002, 903, 770, 706, 479, 439, 329, 297, 275, -63]}, "positions_Å": {"the saddle": "Mo73 1.08 8.28 13.01; Mo77 -1.18 10.34 12.74; Mo78 -1.42 7.38 12.63; C142 1.37 8.32 16.26; C143 1.52 9.34 15.13; C144 -0.43 8.79 14.15; O145 -1.35 9.29 14.80; H151 1.01 10.26 15.38; H152 2.58 9.53 14.96", "the path's end": "Mo72 1.65 10.81 12.70; Mo73 1.09 8.30 13.09; Mo77 -1.18 10.33 12.72; Mo78 -1.42 7.37 12.60; C142 1.41 8.52 16.09; C143 1.72 9.50 14.93; C144 -0.63 8.71 14.06; O145 -1.42 9.37 14.77; H151 1.21 10.43 15.18; H152 2.80 9.67 14.94"}}], "rates": {"about": "Rates are by transition-state theory, from each named method's energies on r²SCAN+rVV10's structures, with a value for each temperature. The spread is the range of the methods' logarithms. rev-vdW-DF2 and optB88-vdW are close kin, so their agreement shows little. Gases are ideal, with their translation, rigid rotation, symmetry number and spin. Calculated vibrations are r²SCAN+rVV10's harmonic ones, of the whole molecule and of the surface's light atoms that it engages. A small imaginary one counts as real, and any under 50 cm⁻¹ is raised to that. Estimated vibrations come from a rule of ours, which turns a gas's rigid motions into soft vibrations and is fitted to calculated ones, so their prefactors are only typical ones. On 919 calculated states, most of them outside that fit, it misses the free energy's thermal part by 12% on average (about 13-fold in a rate at 280 °C), and by far more with bulky ligands, so it's shifted to match a like calculated state where there is one. “At once” marks a constant over kT/h, about 10¹³ s⁻¹, where this theory fails and no spread is given. A reaction's rate is how fast an unreacted site is converted for good, if that were its only reaction. A product can fall back until its by-product leaves, or until a further step uses it up, which is assumed to take a second. Only the time that a site spends unreacted is counted, so a rate can exceed that step's. Tunnelling, other conformers and a weakly bound molecule's free gliding are left out, so the spread isn't the whole error. These are single steps on an ideal face, and not rates of growth.", "celsius": [150, 250, 350, 450], "reactions": [{"equation": "C₄H₇O* → C₃H₇* + CO*", "note": "By r²SCAN+rVV10 at 150 °C its product mostly falls back, so its rate rests on the assumed further step, and would be higher if that is quicker, as when its parts move apart on the metal or one of them desorbs.", "vibrations": "calculated and estimated", "over_its_transition_state": {"log10_prefactor_per_second_at_250_C": 13.2, "arrhenius_activation_energy_eV_at_250_C": {"r²SCAN+rVV10": 1.39, "rev-vdW-DF2": 1.39, "optB88-vdW": 1.37}, "log10_rate_constant_per_second": {"r²SCAN+rVV10": [-3.4, -0.2, 2.0, 3.5], "rev-vdW-DF2": [-3.3, -0.1, 2.0, 3.6], "optB88-vdW": [-3.1, 0.0, 2.2, 3.7], "spread": [0.3, 0.2, 0.2, 0.2]}}, "log10_reverse_rate_constant_per_second": {"r²SCAN+rVV10": [12.0, 12.2, 12.4, 12.6], "rev-vdW-DF2": [12.0, 12.3, 12.5, 12.6], "optB88-vdW": [12.2, 12.4, 12.6, 12.7], "spread": [0.2, 0.2, 0.2, 0.1]}, "log10_rate_of_first_reaching_its_product_per_site_per_second": {"r²SCAN+rVV10": [-3.4, -0.2, 2.0, 3.5], "rev-vdW-DF2": [-3.3, -0.1, 2.0, 3.6], "optB88-vdW": [-3.1, 0.0, 2.2, 3.7], "spread": [0.3, 0.2, 0.2, 0.2]}, "log10_rate_per_site_per_second": {"r²SCAN+rVV10": [-15.3, -12.4, -10.5, -9.1], "rev-vdW-DF2": [-15.3, -12.4, -10.5, -9.1], "optB88-vdW": [-15.2, -12.4, -10.4, -9.0], "spread": [0.1, 0.0, 0.1, 0.1]}}]}, "notes_on_the_results": {"doubts": ["In C₄H₇O* → C₃H₇* + CO* nothing was followed to the gas. Its products lie where the path ended, which may be far above their lowest places. So the molecule may decompose nearly as fast as it crosses that top."]}, "run_times": ["r²SCAN+rVV10 relaxation, with the learned potential PET-MAD choosing the steps (166 atoms): 208 s on 16 vCPUs (AMD EPYC).", "r²SCAN+rVV10 single point, with a search for lower electronic states, 4 runs (166 atoms): 1,131 to 4,519 s each on 16 vCPUs (AMD EPYC, Intel Xeon).", "search for the step's paths with the learned potential PET-MAD and D3(BJ) (166 atoms): 889 s on 32 vCPUs (Intel Xeon).", "r²SCAN+rVV10 search for saddles and their ends in the DFT code, with the learned potential PET-MAD choosing the steps (166 atoms): 4,784 s on 16 vCPUs (AMD EPYC).", "rev-vdW-DF2 single point, with a search for lower electronic states (166 atoms): 742 s on 16 vCPUs (AMD EPYC).", "optB88-vdW single point, with a search for lower electronic states (166 atoms): 2,303 s on 16 vCPUs (Intel Xeon).", "RPBE single point, with a search for lower electronic states (166 atoms): 744 s on 16 vCPUs (AMD EPYC).", "rev-vdW-DF2 single points on 2 structures in the DFT code, with a search for lower electronic states (166 atoms): 3,994 s on 16 vCPUs (Intel Xeon).", "optB88-vdW single points on 2 structures in the DFT code, with a search for lower electronic states (166 atoms): 4,809 s on 16 vCPUs (Intel Xeon).", "RPBE single points on 2 structures in the DFT code, with a search for lower electronic states (166 atoms): 1,479 s on 16 vCPUs (Intel Xeon).", "r²SCAN+rVV10 force constants by finite differences in the DFT code, 4 runs (166 atoms): 1,338 to 7,671 s each on 16 vCPUs (Intel Xeon)."]}